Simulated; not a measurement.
{"series": "NH2* → NH* + H* on Ir(111)", "what_changes": "the layer that covers the face", "about": "These values are gathered from the members' own records, and the series may have further members that aren't given here. A pair of members is compared in the methods that have both. The methods disagree on it if two put it in opposite orders, each by more than any stated margin, and it's otherwise too close to tell if one is within that margin. Signs are counted likewise. A percentage is null where the mean size is within the margin. Agreement between methods doesn't show that they're right.", "quantities": [{"quantity": "the top above the reactants, in eV", "methods_and_checks": ["Plane-wave PAW DFT. rev-vdW-DF2 made the structures and vibrations, from starts that learned potentials proposed, and r²SCAN+rVV10, optB88-vdW and RPBE are single points on those structures. optB88-vdW is close kin to rev-vdW-DF2, so their agreement shows little. RPBE has no dispersion, so it binds large fragments too weakly, to the slab and to each other. A star marks what is adsorbed. Energies are electronic, with no zero-point energy unless they say so. PET-MAD ran with D3 dispersion. A covered cell keeps its whole layer, and no barrier to getting through that is counted. Against 15 barriers of small molecules on Ru, Rh, Ir and NiAl, derived from measurements (three are those of functionals that match molecular beams, one of them RPBE), the mean absolute error was 0.41 eV (46% of the mean size) in rev-vdW-DF2, 0.50 (55%) in r²SCAN+rVV10, 0.35 (39%) in optB88-vdW and 0.16 (18%) in RPBE. On average rev-vdW-DF2 put the 7 from the gas 0.56 eV (77%) too low, the 5 splittings on the surface 0.29 eV (31%) too low and the 3 recombinations 0.28 eV (22%) too high. In rev-vdW-DF2, 29 differences between them of over 0.2 eV (0.87 on average) were 58% off, and 86% had the right sign. So rev-vdW-DF2 missed our pass mark (0.2 eV and 25%, with differences under 50% off and 85% right in sign). RPBE met it. Trends between faces are barely tested. No measured case had a halogen, a precursor or a large ligand, or was on Mo or a silicide. That check is of clean faces. Among spectators only two values were checked, water's binding among O on Ru and CO's barrier to burning among O on Rh (with 0.44 of a layer, against the measured 0.5), and the mean absolute error was 0.18 eV (20% of the mean size) in rev-vdW-DF2, 0.33 (37%) in r²SCAN+rVV10, 0.18 (21%) in optB88-vdW and 0.27 (30%) in RPBE. These are too few for a pass."], "members": [{"member": "none", "rev-vdW-DF2": 1.04, "r²SCAN+rVV10": 1.05, "optB88-vdW": 1.1, "RPBE": 1.13}, {"member": "NH*, 6 in the cell, or 5.8 a nm²", "rev-vdW-DF2": 1.23, "r²SCAN+rVV10": 1.3, "optB88-vdW": 1.26, "RPBE": 1.35}, {"member": "NH*, 8 in the cell, or 7.8 a nm²", "note": "Its own record lists doubts. ", "rev-vdW-DF2": 1.62, "r²SCAN+rVV10": 1.67, "optB88-vdW": 1.73, "RPBE": 1.81}], "agreement": {"margin": 0.05, "all methods but RPBE": {"on_each_member's_sign": {"agree": 3, "disagree": 0}, "on_each_pair's_order": {"agree": 3, "disagree": 0}}, "all methods": {"on_each_member's_sign": {"agree": 3, "disagree": 0}, "on_each_pair's_order": {"agree": 3, "disagree": 0}}, "r²SCAN+rVV10 against rev-vdW-DF2": {"on_each_member's_sign": {"agree": 3, "disagree": 0}, "on_each_pair's_order": {"agree": 3, "disagree": 0}, "mean_difference": 0.0433, "mean_absolute_difference_as_percent_of_the_mean_size": 3.3, "mean_absolute_difference_in_changes_between_members_as_percent_of_their_mean_size": 10.3}, "optB88-vdW against rev-vdW-DF2": {"on_each_member's_sign": {"agree": 3, "disagree": 0}, "on_each_pair's_order": {"agree": 3, "disagree": 0}, "mean_difference": 0.0667, "mean_absolute_difference_as_percent_of_the_mean_size": 5.1, "mean_absolute_difference_in_changes_between_members_as_percent_of_their_mean_size": 13.8}, "RPBE against rev-vdW-DF2": {"on_each_member's_sign": {"agree": 3, "disagree": 0}, "on_each_pair's_order": {"agree": 3, "disagree": 0}, "mean_difference": 0.133, "mean_absolute_difference_as_percent_of_the_mean_size": 10.3, "mean_absolute_difference_in_changes_between_members_as_percent_of_their_mean_size": 17.2}}}]}